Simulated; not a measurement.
{"formula": "NdRhZn", "space_group": "Pnma", "property": "orbital make-up of the electronic states", "method": {"name": "r²SCAN, with Löwdin's projections of the states", "program": "our DFT code", "known_error": "In our tests on 61 crystals, our DFT code and VASP agreed within 0.05 eV on a centre and 1 point on a share nine times in ten, but another choice of orbitals often changes a share by 10 to 60% of itself, and typically moves a centre by 0.1 eV, or by 0.3 for an early metal's d and 0.7 for a metal's p."}, "notes": ["Our DFT code projects the states on free atoms' orbitals, made orthogonal by Löwdin's method, and our own script averages over energy, so counts and shares are approximate.", "A shell's centre is the mean energy of the middle 80% of its filled states, over all its element's atoms, and its marks are the means around their 10% and 90% points. Its count includes its share of the bonds, so a formally empty shell has one too.", "In our tests against measurement (in arXiv:1505.05245 and arXiv:2007.11150), r²SCAN put the d states of Zn and Cd 1.6 to 3.2 eV too high.", "Energies are from the Fermi level, and states are counted down to −12 eV, or −17 for Nd 5d and Zn 3d. A shell may have gaps between its marks, so its centre is a mean and needn't be a level. Weight in a distant band can pull a mark far out, and the centre too.", "Densities of states are of both spins, and are converged to about 5%, except beside narrow peaks and in dips. Those at the Fermi level are averaged over about 0.1 eV, so beside a steep edge they take in its tail.", "The rest of the states lies in shells that aren't named, such as most elements' outer s, or in no orbital, as between the atoms. Most metals' empty p shells aren't projected on, so their neighbours' counts and shares take in part of that weight.", "The d shell of Nd is wide enough to take in part of the neighbours' states, so its weight in the filled states and at the Fermi level can be too high.", "The remaining notes are on the crystal's structure and ground state.", "Nd is calculated as trivalent, with its 4f electrons held in the core, so their moment and levels are left out. Its PAW file is pslibrary's, regenerated with an added f projector that was set by agreement with VASP."], "structure": {"cell": {"a": 7.253, "b": 4.01, "c": 16.387}, "sites": [["Nd", "4c", 0.0465, 0.25, 0.2169], ["Nd", "4c", 0.168, 0.25, 0.4398], ["Rh", "4c", 0.2408, 0.25, 0.0655], ["Rh", "4c", 0.2485, 0.25, 0.8144], ["Zn", "4c", 0.1261, 0.25, 0.6496], ["Zn", "4c", 0.4988, 0.25, 0.5601]], "relaxed_in": "r²SCAN", "starting_structure": "a calculated one from the Materials Project"}, "values": {"filled_shells": {"Nd 5d": {"electrons_per_atom": 2.4, "centre_eV": -2.4, "lower_mark_eV": -4.9, "upper_mark_eV": -0.5}, "Rh 4d": {"electrons_per_atom": 8.6, "centre_eV": -2.28, "lower_mark_eV": -3.5, "upper_mark_eV": -1.4}, "Zn 3d": {"electrons_per_atom": 10.0, "centre_eV": -7.2, "lower_mark_eV": -7.4, "upper_mark_eV": -7.0}}, "states_at_the_fermi_level_per_eV_per_atom": 0.47, "mean_states_per_eV_per_atom_in_ranges_from_the_fermi_level": {"−1.5 to 0 eV": 0.46, "−0.3 to 0 eV": 0.41, "0 to 0.3 eV": 0.47, "0 to 1.5 eV": 0.62}, "shares_at_the_fermi_level_percent": {"Nd 5d": 45, "Rh 4d": 22, "Zn 3d": 1, "the rest": 33}, "states_at_the_fermi_level_per_eV_per_atom_of_its_element": {"Nd 5d": 0.63, "Rh 4d": 0.3, "Zn 3d": 0.008}}, "ground_state": {"method": "r²SCAN", "program": "our DFT code", "energy_above_hull_meV_per_atom": 0, "magnetic_order_without_4f_moments": "none"}, "notes_on_the_results": {"notes": ["Within 1.5 eV of the Fermi level the density of states, per eV and atom and averaged over about 0.1 eV, is highest (0.82) at +0.95 eV. Within 1.5 eV of the Fermi level it is lowest (0.38) at −0.90 eV."]}, "run_times": {"this_property": ["Our DFT code, r²SCAN single point with density of states (24 atoms, 135 k-points, 576-point k-mesh for the density of states): 2.1 min on 16 vCPUs (AMD EPYC)."]}}